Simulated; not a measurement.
{"formula": "Er2Cu2In", "space_group": "P4/mbm", "property": "plasma frequency and Fermi velocity", "method": {"name": "r²SCAN", "program": "Our DFT code and BoltzTraP2 26.3.1", "known_error": "In our tests on 28 metals, its plasma frequencies missed the measured ones by 13% in the median and were mostly too high, most of all in the magnets Fe and FeSn, at 1.7 and 2.6 times the measured."}, "notes": ["BoltzTraP2 interpolated the bands from 4459 irreducible k-points. The sums over the Fermi surface are at 300 K, without spin–orbit coupling. The plasma frequency is Drude's, unscreened. All electrons are taken to have one mean free path λ, which isn't calculated. Correlations that make electrons heavier are left out.", "The remaining notes are on the crystal's structure and ground state.", "Er is calculated as trivalent, with its 4f electrons held in the core, so their moment and levels are left out. Its PAW file is pslibrary's, regenerated with an added f projector that was set by agreement with VASP."], "values": {"plasma_frequency_eV": 4.06, "rms_fermi_velocity_1e5_m_per_s": 4.03, "resistivity_times_mean_free_path_1e-16_ohm_m2": 13.2, "lowest_plasma_frequency_eV": 3.33, "highest_plasma_frequency_eV": 5.23, "resistivity_times_mean_free_path_along_best_axis_1e-16_ohm_m2": 8.93, "resistivity_times_mean_free_path_along_worst_axis_1e-16_ohm_m2": 17.3}, "structure": {"cell": {"a": 7.424, "c": 3.675}, "sites": [["Er", "4g", 0.1716, 0.6716, 0], ["Cu", "4h", 0.3795, 0.8795, 0.5], ["In", "2b", 0, 0, 0.5]], "relaxed_in": "r²SCAN", "starting_structure": "a calculated one from the Materials Project"}, "ground_state": {"method": "r²SCAN", "program": "our DFT code", "energy_above_hull_meV_per_atom": 0, "magnetic_order_without_4f_moments": "none"}, "notes_on_the_results": {"notes": ["The plasma frequency is 3.33 eV in the ab plane and 5.23 along c, with a root mean square of 4.06. On their own k-mesh, these sums have 0.79 states per eV and atom at the Fermi level.", "The resistivity times λ is 17.3 × 10⁻¹⁶ Ω m² in the ab plane and 8.93 along c, with a harmonic mean of 13.2."]}, "run_times": {"this_property": ["Our DFT code, r²SCAN single point with band energies (10 atoms, 216 k-points, bands at 48 k-points): 16 s on 4 vCPUs (AMD EPYC).", "Our DFT code, r²SCAN single point with band energies, 14 runs (10 atoms, 216 k-points): from 12 s (bands at 117 k-points) to 41 s (bands at 1,115 k-points) on 16 vCPUs (AMD EPYC), summing to 5.7 min.", "BoltzTraP2, band interpolation and Boltzmann transport, 5 runs (10 atoms, 8 bands): from 4 s (48 irreducible k-points) to 24 s (1,700 irreducible k-points) on 4 vCPUs (Intel Xeon), summing to 52 s.", "BoltzTraP2, band interpolation and Boltzmann transport (10 atoms, 8 bands, 4,459 irreducible k-points): 1.9 min on 32 vCPUs (AMD EPYC).", "Together these used 2.6 vCPU-hours."]}}